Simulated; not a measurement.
{"formula": "MnAl", "space_group": "Pmma", "property": "relaxed structure and formation energy", "method": {"name": "r²SCAN", "program": "dft", "known_error": "On magnetic metals in our tests, it missed measured formation enthalpies by 0.08 eV per atom and volumes by 2% on average. Its competing phases and elements may have used one too. Put on one zero, their energies agreed within 0.13 meV per atom in nine of ten, but about one magnetic run in fifty ended in another state."}, "notes": ["A learned potential took the relaxation's first steps, and DFT finished it. No distortion of lower symmetry was looked for, except any that an order of spins or orbitals brings, so the crystal may be unstable against one.", "The hull is built from a list of measured and predicted phases of these elements, in the same method. Most of those were relaxed by a learned potential and then loosely by DFT, which in a few left the potential's cell as it was.", "In our tests the cohesive energies of 22 transition metals missed by 0.4 eV per atom on average, and a compound carries its elements' errors in proportion.", "The states at the Fermi level are averaged over about 0.1 eV.", "A label such as Mn1 counts that element's sites, in the structure's order.", "The formation energy is relative to antiferromagnetic δ-Mn (lower in r²SCAN than its usual form) and fcc Al.", "r²SCAN can give a metal moments that are too large, or that the real one lacks, and can choose the wrong order.", "r²SCAN's large moments on Mn made several metals' volumes over 5% too large in our tests."], "values": {"formation_energy_eV_per_atom": -0.314, "energy_above_hull_meV_per_atom": 11, "cohesive_energy_eV_per_atom": 3.72, "band_gap_eV": 0.0, "states_at_fermi_level_per_eV_per_atom": 0.4, "unenhanced_sommerfeld_coefficient_mJ_per_K2_per_mol_of_atoms": 0.93, "density_g_per_cm3": 4.87, "volume_Å3_per_atom": 13.96, "magnetic_order": "antiferromagnetic", "kind_of_order_is_decided_in_this_method": true, "net_moment_μB_per_formula_unit": 0.0, "dimensions_of_bonding": 3, "is_polar": false, "nearest_neighbours_Å": {"Mn–Al": 2.65}, "neighbours": {"Mn1": "8 Al (2 at 2.65, 4 at 2.67 and 2 at 2.69 Å) and 4 Mn at 2.79 Å [anticuboctahedron]", "Mn2": "8 Al (2 at 2.66, 4 at 2.67 and 2 at 2.68 Å) and 4 Mn (1 at 2.75 and 3 at 2.79 Å) [cuboctahedron]", "Al1": "8 Mn (2 at 2.65, 4 at 2.68 and 2 at 2.69 Å) and 4 Al (2 at 2.78 and 2 at 2.79 Å) [anticuboctahedron]", "Al2": "8 Mn (2 at 2.66 and 6 at 2.67 Å) and 4 Al (1 at 2.78 and 3 at 2.79 Å) [cuboctahedron]"}, "lowest_mixture_of_other_formulas": [{"formula": "Mn3Al5", "space_group": "I4/mmm", "share_of_atoms": 0.5, "formation_energy_eV_per_atom": -0.283, "structure_is_from": "Alexandria"}, {"formula": "Mn5Al3", "space_group": "Cmmm", "share_of_atoms": 0.5, "formation_energy_eV_per_atom": -0.234, "structure_is_by_analogy": true}], "energy_above_that_mixture_meV_per_atom": -55}, "measured": ["Measured on MnAl (τ (L1_0), P4/mmm): density 5.2 g/cm³.", "Measured on MnAl (phase not stated): formation enthalpy -43.4 kJ/mol."], "structure": {"cell": {"a": 13.201, "b": 2.786, "c": 4.554}, "sites": [["Mn", "2e", 0.25, 0, 0.0574], ["Mn", "4i", 0.0821, 0, 0.6861], ["Al", "2f", 0.25, 0.5, 0.5624], ["Al", "4j", 0.0836, 0.5, 0.1872]], "relaxed_in": "r²SCAN", "before_relaxation": {"source": "a calculated one from the Alexandria database", "space_group": "Pmma", "cell": {"a": 12.976, "b": 2.757, "c": 4.451}, "sites": [["Mn", "2e", 0.25, 0, 0.0678], ["Mn", "4i", 0.0826, 0, 0.6887], ["Al", "2f", 0.25, 0.5, 0.5773], ["Al", "4j", 0.0839, 0.5, 0.1894]]}}, "notes_on_the_results": {"notes": ["The crystal lies 11 meV per atom above another structure of this formula, one from the Materials Project in space group P4/mmm. That structure has a formation energy of −0.324 eV per atom and 13.9 Å³ per atom, and is listed with 2 atoms in its primitive cell. On its own mesh of k-points, that structure's gap is zero in r²SCAN."]}, "run_times": {"relaxation_and_ground_state": ["The learned potential PET-OMat, first guess at the structure, which DFT may not use (12 atoms): 13 s on 4 vCPUs (AMD EPYC).", "r²SCAN single point, 2 runs (12 atoms): 18 s (280 k-points, light settings) and 21 s (60 k-points, spin-polarised) on 4 vCPUs (AMD EPYC).", "r²SCAN single point, 31 runs (spin-polarised): from 7 s (12 atoms, 336 k-points, light settings) to 25 s (24 atoms, 270 k-points) on 16 vCPUs (AMD EPYC), summing to 7.3 min.", "r²SCAN relaxation, 4 runs (spin-polarised): from 23 s (12 atoms, 240 k-points, 6 steps) to 75 s (24 atoms, 120 k-points, 21 steps) on 16 vCPUs (AMD EPYC), summing to 2.9 min.", "r²SCAN single point with band energies (24 atoms, 270 k-points, bands at 142 k-points, spin-polarised): 65 s on 16 vCPUs (AMD EPYC).", "Together these used 3.1 vCPU-hours."]}}